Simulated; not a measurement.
{"material": "amorphous SiO₂/largely crystalline HfO₂ with an oxide layer of 50% Al and 50% Tm", "family": "dipole layers between amorphous silica and largely crystalline hafnia", "design": {"dopant": "Tm", "codopant": "Al", "share": 50}, "added_cations_1e14_per_cm2": {"Al": 3.63, "Tm": 3.63}, "method": "Learned potentials made this structure. NEP89 quenched the two films, and PET-MAD relaxed them, and then, with every mass set to 25 u, melted the middle of the stack at 5000 K, held it at 3200 K for 4.5 ps, cooled it to 1400 K in 9 ps and then to 100 K, and relaxed it. r²SCAN in our DFT code at 500 eV (PAW, Γ point, dipole correction) then relaxed it for up to 12 steps, towards 0.12 eV/Å. Atoms tagged 0 stayed where the potentials put them, and those tagged 2 moved as one body. The undoped stacks' and crystalline oxides' values were calculated beforehand in our DFT code, with the same PAW files. A threshold shift is the vacuum step of a blank, which is the same stack with a layer of HfO₂, less this stack's. The learned potential is poor for open 4f shells, so it melted Lu in place of Tm, and only the DFT relaxation tells the two apart. There Tm is trivalent, with its 4f electrons held in the core, so their levels are left out of the gap.", "check_against_measurements": "This method missed its check: for six elements, differences between mean shifts were 0.32 V off, where 0.25 was allowed and predicting no change gives 0.44. That supports a large change's direction, and not its size. The other quantities are unchecked. Measured with Al alone, in other stacks: +40 mV for each 10¹⁴/cm² (Suarez-Segovia et al., IEEE Electron Device Letters), and +0.12 V for 0.56 nm of its oxide (Zheng et al., IEEE Transactions on Electron Devices, 2022). No measured shift was compared for Tm.", "limits": "There is no silicon channel, gate metal or fixed charge, and the layer was put at the interface by hand. The potentials have no explicit long-range electrostatics. PET-MAD's energies favour large dipoles more than r²SCAN's do, so it probably exaggerates differences between layers. The slab's free faces can set its gap. The melt's height is fixed by an assumed volume for each oxide, which the added thickness mostly repeats.", "note": "This is one small glass. Its step scatters from glass to glass by 0.6 to 1.2 V, depending on the layer, so only the mean of many is a prediction. A state's shares are as our DFT code divides it among the atoms, and another division would give other shares.", "caution": "Some of these results are doubtful; see the notes after them.", "zero_of_the_shifts": "The blank only adds HfO₂ to HfO₂, which should shift nothing, yet its vacuum step lies 0.26 ± 0.05 V from that of the stack with no layer, for an unknown cause. So the zero of these shifts is unsure by about that much, and those from the blank were mostly more negative than the measured ones. This layer's mean shift is negative from the blank and positive from the stack with no layer, so the calculation doesn't show which way it moves a threshold.", "threshold_shift_of_all_cells_V": {"mean": -0.088, "standard_error": 0.086, "cells": 127, "mean_from_the_stack_with_no_layer": 0.173}, "r2SCAN": {"vacuum_step_hafnia_less_silica_eV": -2.701, "slab_gap_eV": 3.061, "highest_filled_state_shares": {"O": 0.95, "Si": 0.04, "Hf": 0.0, "Al": 0.0, "Tm": 0.01}, "lowest_empty_state_shares": {"O": 0.39, "Si": 0.0, "Hf": 0.6, "Al": 0.0, "Tm": 0.0}, "threshold_shift_V": 1.201, "largest_force_left_eV_per_angstrom": 0.065, "dopants": {"Al": {"effective_coordination_number": 3.88, "oxygen_bond_angstrom": 1.756, "share_of_its_oxygens_on_Si": 0.4, "share_of_its_oxygens_on_Hf": 0.47}, "Tm": {"effective_coordination_number": 5.27, "oxygen_bond_angstrom": 2.233, "share_of_its_oxygens_on_Si": 0.57, "share_of_its_oxygens_on_Hf": 0.48}}, "Si_O_Si_bridges": 37, "oxygens_on_one_Si": 22, "O_O_bonds": 0}, "structure_from_the_learned_potentials": {"cell_angstrom": [10.5, 10.5, 29.0], "elements": "O Si O O O O Si O O O Si O O O Si O O Si O Si O Si O O O Si O Si Si O Si Si O O O O Si O O O O O Si O O O O O Si Si Si Si O O O O O O O O Si O O Si Si Si O O Si O Si O O Hf O Hf Hf Hf Hf O Hf O Hf Hf O O Hf O Hf O Hf O Hf O O Hf O O O Hf O Hf O O O O O O O O O O Hf O O O O O O O O O O O Hf Hf Hf O Hf O O Hf O O O O Hf O Hf O Hf O O O O O O Al O O Tm Tm O O O Tm O Al O Al Al O O Tm", "tags": "01010000100110100100010101110100001000111101111011010101101111101001001111221122122112121211222211111221222112212122211112221221111212111222212111111111111111111111", "positions_angstrom": [[2.121, 7.28, 5.3], [6.27, 8.461, 10.077], [10.264, 1.556, 8.035], [9.871, 6.052, 13.485], [2.691, 8.242, 7.79], [8.355, 8.876, 6.855], [4.831, 10.38, 6.184], [0.05, 10.174, 6.075], [4.636, 0.45, 12.411], [6.27, 8.581, 8.423], [0.687, 0.964, 6.812], [1.362, 9.825, 10.534], [0.948, 2.567, 10.291], [10.127, 7.461, 5.672], [1.196, 8.342, 11.237], [0.096, 8.623, 8.087], [5.405, 4.219, 6.45], [5.961, 5.354, 10.114], [1.073, 3.748, 7.64], [0.381, 2.865, 8.795], [3.674, 9.359, 5.606], [8.688, 4.279, 10.308], [3.021, 3.514, 5.777], [9.011, 5.664, 10.984], [0.8, 4.905, 5.316], [1.607, 9.255, 14.029], [6.534, 3.003, 13.686], [2.931, 3.927, 14.36], [0.868, 6.426, 5.884], [0.473, 3.566, 12.728], [1.425, 3.586, 6.065], [3.498, 0.993, 8.407], [4.831, 1.484, 5.71], [4.603, 10.494, 7.776], [4.834, 9.112, 10.506], [6.742, 6.724, 6.693], [9.913, 8.779, 6.625], [4.023, 2.496, 8.009], [3.437, 0.822, 9.993], [1.84, 8.203, 12.708], [6.028, 1.012, 10.305], [8.913, 2.915, 11.303], [6.857, 8.356, 6.937], [6.462, 6.865, 10.514], [0.705, 7.732, 18.96], [9.618, 3.878, 9.066], [3.506, 2.873, 13.311], [1.055, 6.288, 7.503], [3.582, 5.732, 19.254], [8.967, 0.878, 17.46], [1.317, 7.613, 8.393], [10.347, 10.277, 10.927], [0.813, 2.128, 5.662], [7.519, 3.775, 17.83], [2.126, 0.716, 7.554], [4.165, 4.992, 14.646], [10.421, 0.956, 12.106], [6.137, 9.443, 5.941], [5.074, 4.841, 11.36], [1.438, 7.3, 10.013], [4.732, 0.232, 10.813], [10.072, 8.698, 11.58], [10.229, 3.946, 15.187], [5.452, 5.758, 7.064], [0.178, 4.762, 13.831], [3.242, 7.932, 6.272], [4.287, 6.706, 6.457], [7.39, 9.05, 11.09], [4.372, 2.923, 6.466], [5.309, 5.519, 8.67], [10.485, 2.513, 11.636], [7.123, 4.245, 9.922], [3.988, 5.371, 17.697], [5.612, 4.604, 13.237], [2.615, 3.31, 21.678], [4.365, 4.724, 22.164], [6.277, 7.726, 19.701], [9.113, 3.066, 19.419], [4.365, 9.971, 22.178], [6.119, 5.836, 21.884], [3.811, 1.823, 16.958], [9.614, 3.306, 21.682], [0.865, 4.721, 22.164], [2.75, 8.864, 19.32], [0.427, 2.236, 19.888], [2.614, 0.584, 21.882], [9.634, 8.884, 19.545], [4.364, 8.597, 23.65], [4.382, 9.288, 16.424], [7.861, 3.349, 23.637], [0.771, 3.647, 16.798], [6.268, 5.98, 18.714], [9.616, 2.055, 23.266], [2.614, 8.558, 21.694], [4.361, 3.352, 23.635], [0.866, 9.97, 22.178], [1.356, 5.651, 16.812], [7.609, 9.658, 20.037], [1.809, 5.099, 14.143], [8.129, 5.683, 18.019], [5.337, 7.841, 15.565], [7.867, 4.722, 22.168], [0.864, 6.156, 23.695], [5.186, 3.14, 16.529], [4.365, 0.913, 23.695], [6.112, 3.312, 21.68], [6.112, 8.559, 21.695], [9.681, 10.052, 17.993], [8.068, 4.562, 20.116], [0.866, 0.912, 23.696], [0.868, 3.35, 23.635], [1.133, 10.075, 20.038], [2.615, 7.303, 23.274], [2.45, 3.052, 15.669], [7.87, 6.156, 23.698], [9.615, 0.579, 21.887], [6.117, 0.584, 21.884], [8.368, 7.357, 19.231], [2.286, 2.71, 18.093], [9.909, 2.22, 17.448], [10.09, 4.753, 18.38], [9.616, 5.834, 21.88], [9.613, 8.555, 21.693], [4.365, 6.157, 23.694], [5.562, 3.981, 18.314], [7.864, 9.969, 22.18], [6.115, 2.06, 23.265], [2.013, 5.468, 19.508], [2.159, 1.542, 19.724], [2.934, 0.148, 18.08], [4.861, 2.077, 18.934], [2.616, 2.06, 23.264], [7.925, 1.374, 18.7], [2.614, 5.836, 21.879], [4.107, 7.212, 19.797], [2.685, 8.616, 15.124], [6.023, 0.335, 19.03], [7.865, 0.91, 23.7], [9.616, 7.302, 23.274], [0.865, 8.597, 23.65], [6.117, 7.305, 23.275], [4.347, 10.008, 20.105], [7.86, 8.596, 23.651], [5.602, 0.465, 17.049], [7.844, 0.465, 13.558], [3.178, 8.066, 17.526], [7.81, 6.446, 16.324], [0.847, 6.078, 18.43], [5.751, 8.898, 18.238], [4.23, 0.712, 15.164], [3.108, 6.524, 15.902], [7.69, 0.781, 11.414], [0.067, 9.395, 14.522], [4.425, 4.59, 20.036], [2.057, 0.231, 13.615], [6.555, 1.424, 14.977], [7.995, 8.398, 14.281], [3.516, 1.084, 13.528], [9.175, 0.252, 10.022], [6.964, 7.221, 15.02], [8.875, 9.882, 14.527], [8.355, 0.518, 16.011], [6.754, 6.162, 13.583], [8.435, 7.215, 12.282]]}, "structure_after_r2SCAN": {"cell_angstrom": [10.5, 10.5, 29.0], "elements": "O Si O O O O Si O O O Si O O O Si O O Si O Si O Si O O O Si O Si Si O Si Si O O O O Si O O O O O Si O O O O O Si Si Si Si O O O O O O O O Si O O Si Si Si O O Si O Si O O Hf O Hf Hf Hf Hf O Hf O Hf Hf O O Hf O Hf O Hf O Hf O O Hf O O O Hf O Hf O O O O O O O O O O Hf O O O O O O O O O O O Hf Hf Hf O Hf O O Hf O O O O Hf O Hf O Hf O O O O O O Al O O Tm Tm O O O Tm O Al O Al Al O O Tm", "tags": "01010000100110100100010101110100001000111101111011010101101111101001001111221122122112121211222211111221222112212122211112221221111212111222212111111111111111111111", "positions_angstrom": [[2.121, 7.28, 5.3], [6.287, 8.436, 10.06], [10.264, 1.556, 8.035], [9.98, 6.057, 13.419], [2.691, 8.242, 7.79], [8.355, 8.876, 6.855], [4.831, 10.38, 6.184], [0.05, 10.174, 6.075], [4.793, 0.418, 12.335], [6.27, 8.581, 8.423], [0.687, 0.964, 6.812], [1.393, 9.822, 10.516], [0.961, 2.581, 10.284], [10.127, 7.461, 5.672], [1.238, 8.338, 11.21], [0.096, 8.623, 8.087], [5.405, 4.219, 6.45], [5.961, 5.346, 10.101], [1.073, 3.748, 7.64], [0.381, 2.865, 8.795], [3.674, 9.359, 5.606], [8.7, 4.255, 10.289], [3.021, 3.514, 5.777], [9.063, 5.641, 10.936], [0.8, 4.905, 5.316], [1.714, 9.224, 13.968], [6.645, 2.898, 13.509], [3.037, 3.858, 14.219], [0.868, 6.426, 5.884], [0.519, 3.518, 12.735], [1.425, 3.586, 6.065], [3.498, 0.993, 8.407], [4.831, 1.484, 5.71], [4.603, 10.494, 7.776], [4.837, 9.049, 10.494], [6.742, 6.724, 6.693], [9.913, 8.779, 6.625], [4.023, 2.496, 8.009], [3.453, 0.802, 9.997], [1.923, 8.179, 12.658], [6.062, 0.919, 10.145], [8.944, 2.911, 11.3], [6.857, 8.356, 6.937], [6.508, 6.84, 10.502], [0.972, 7.603, 18.881], [9.584, 3.842, 9.029], [3.58, 2.811, 13.154], [1.055, 6.288, 7.503], [3.838, 5.6, 19.124], [9.215, 0.763, 17.338], [1.317, 7.613, 8.393], [10.379, 10.271, 10.914], [0.813, 2.128, 5.662], [7.769, 3.646, 17.695], [2.126, 0.716, 7.554], [4.304, 4.873, 14.546], [10.452, 0.941, 12.098], [6.137, 9.443, 5.941], [5.041, 4.853, 11.328], [1.453, 7.284, 10.006], [4.778, 0.18, 10.729], [10.121, 8.693, 11.575], [10.361, 3.983, 15.169], [5.452, 5.758, 7.064], [0.279, 4.768, 13.779], [3.242, 7.932, 6.272], [4.287, 6.706, 6.457], [7.412, 9.032, 11.065], [4.372, 2.923, 6.466], [5.309, 5.519, 8.67], [10.511, 2.495, 11.625], [7.118, 4.222, 9.975], [4.235, 5.251, 17.569], [5.722, 4.52, 13.129], [2.889, 3.15, 21.545], [4.64, 4.564, 22.03], [6.544, 7.599, 19.547], [9.36, 2.942, 19.279], [4.639, 9.811, 22.044], [6.394, 5.676, 21.75], [4.008, 1.742, 16.824], [9.888, 3.146, 21.549], [1.139, 4.561, 22.03], [2.992, 8.736, 19.208], [0.672, 2.098, 19.754], [2.889, 0.424, 21.748], [9.892, 8.769, 19.404], [4.638, 8.437, 23.516], [4.51, 9.209, 16.272], [8.135, 3.188, 23.503], [0.981, 3.567, 16.687], [6.534, 5.843, 18.598], [9.89, 1.895, 23.132], [2.889, 8.398, 21.56], [4.636, 3.192, 23.501], [1.14, 9.809, 22.044], [1.595, 5.559, 16.739], [7.884, 9.524, 19.911], [1.938, 5.058, 14.051], [8.368, 5.564, 17.849], [5.425, 7.707, 15.446], [8.141, 4.562, 22.034], [1.139, 5.996, 23.561], [5.417, 3.024, 16.395], [4.64, 0.753, 23.561], [6.386, 3.151, 21.546], [6.387, 8.399, 21.561], [9.956, 9.944, 17.858], [8.311, 4.416, 19.993], [1.14, 0.752, 23.562], [1.142, 3.19, 23.501], [1.379, 9.941, 19.928], [2.89, 7.143, 23.14], [2.611, 2.969, 15.537], [8.145, 5.995, 23.564], [9.889, 0.418, 21.753], [6.392, 0.424, 21.75], [8.644, 7.238, 19.043], [2.526, 2.618, 17.984], [10.152, 2.102, 17.315], [10.327, 4.637, 18.286], [9.891, 5.674, 21.746], [9.888, 8.395, 21.559], [4.639, 5.997, 23.56], [5.819, 3.854, 18.184], [8.138, 9.809, 22.046], [6.39, 1.9, 23.131], [2.272, 5.326, 19.401], [2.413, 1.431, 19.589], [3.161, 0.047, 17.981], [5.123, 1.955, 18.806], [2.89, 1.9, 23.13], [8.169, 1.242, 18.575], [2.888, 5.676, 21.745], [4.365, 7.078, 19.664], [2.814, 8.592, 15.052], [6.264, 0.199, 18.875], [8.14, 0.75, 23.566], [9.891, 7.142, 23.14], [1.14, 8.437, 23.516], [6.391, 7.145, 23.142], [4.622, 9.86, 19.969], [8.135, 8.436, 23.517], [5.76, 0.347, 16.907], [7.96, 0.381, 13.497], [3.404, 7.958, 17.423], [7.906, 6.302, 16.184], [1.088, 5.954, 18.354], [6.035, 8.776, 18.096], [4.36, 0.661, 15.042], [3.309, 6.441, 15.779], [7.686, 0.778, 11.357], [0.187, 9.35, 14.49], [4.682, 4.459, 19.909], [2.163, 0.195, 13.535], [6.704, 1.369, 14.878], [8.086, 8.328, 14.227], [3.628, 1.035, 13.411], [9.211, 0.24, 10.006], [7.062, 7.123, 14.914], [8.99, 9.799, 14.452], [8.522, 0.413, 15.932], [6.855, 6.073, 13.485], [8.47, 7.205, 12.18]]}, "notes_on_the_results": {"known_limit": "Where our DFT code holds a lanthanide's 4f shell in the core, it uses pslibrary's PAW files with an added f projector. That projector was set by agreement with VASP, so a repeat in VASP isn't wholly independent. "}, "run_times": ["melt and quench of 2 cells with the learned potential PET-MAD, 64 runs (164 atoms): 3,037 to 5,929 s each on 4 vCPUs (AMD EPYC, Intel Xeon).", "r²SCAN relaxation in our DFT code, 127 runs (164 atoms): 94 to 840 s each on 16 vCPUs (AMD EPYC, Intel Xeon).", "HSE06 single point in our DFT code, 4 runs (164 atoms): 530 to 1,198 s each on 16 vCPUs (AMD EPYC, Intel Xeon)."]}